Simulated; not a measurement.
{"what": "The passage of one Se atom through graphene with a divacancy rebuilt as three pentagons and three heptagons.", "series": ["Non-metal atoms through graphene with a divacancy rebuilt as three pentagons and three heptagons (the atom changes)", "Se atoms through openings in graphene (the opening changes)"], "method": "Plane-wave PAW DFT in VASP 6.6.1, with Gaussian smearing of 0.05 eV, and a correction of the energy for the cell's dipole. Structures, and every value that names no other method, are from r²SCAN+rVV10 on a shifted 2×2 k-mesh, at its own lattice constant. Structures, paths and vibrations are on quicker settings (450 eV, coarser grids and softer datasets), and the values under energies are single points at 500 eV. At each minimum and top the next lower total moment was tried too. So was the next higher, if the free guest and the empty sheet have that much, if moments were opposed, or if the gap for turning a spin was under 1.2 eV. Where a low-lying state had two or more unpaired electrons on separate atoms, one start with those opposed was tried as well. The values of HSE06+D3(BJ), rev-vdW-DF2, RPBE+D3(0) are single points at those structures, from r²SCAN+rVV10's lowest spin state and any of another total within 0.4 eV, and not their own minima or saddles. D3 is added by the library dftd3, with no three-body term. Each value under energies includes the change that r²SCAN+rVV10 gave on a shifted 4×4 k-mesh. The periodic cell is neutral, with one guest, and the sheet free-standing, with no substrate or field. Spin is collinear, with no spin–orbit coupling. Energies are static, with no zero-point or thermal terms, except where they say so.", "search": "The learned potential PET-MAD-S 1.6 proposed the structures: it dropped the atom on up to ten spots of each face (or of one, where they're alike) and put it at 16 random places in the sheet, all within 2.3 Å of the defect's middle, and relaxed 6 ways through, of which 1 had its minima relaxed in DFT. The minima and tops given here were then relaxed in r²SCAN+rVV10, with every atom free and the cell fixed, by our own optimiser. A hop's images were roughly relaxed across it, each with a spring to its proposed place, and its saddle was then converged with no spring. A saddle's order was tested only in the guest's own vibrations. The atom was also dropped into the widest channel in r²SCAN+rVV10 itself, and straight over the potential's best landing if that lay within the sheet and no other drop had reached it. The path is the lowest over all those hops, which may be joined through copies by symmetry. Hops that looked far lower than the highest weren't climbed. No path was tried on which the atom stays behind in place of one of the sheet's, or carries one away, so a lower route may exist.", "lab_check": "This kind missed its only measured barrier: r²SCAN+rVV10 gives 4.2 eV for H through flat graphene, four times the 1.0 eV that one lab infers for it (Sun et al., arXiv:1912.09220), perhaps of another process. H's binding to graphene is within 3% of a value inferred from its lifetime on graphite, and Si's bond in graphene's vacancy within 4% of its imaged length. Six of seven observed sites or moments are right. The exception is H on h-BN, which is seen on B in a thin film, and here rests unbonded. Nothing is checked for the chalcogenides, or for a barrier at a defect.", "known_errors": "The search can miss a lower path or minimum. Two random cases that were searched again, harder and from another seed, gave the same within 1 meV, which is too few to say how often. The cell's size is still untested for atoms. The other functionals are at the main one's lattice constant, so part of their spread is strain. In graphene and h-BN, RPBE gains about 0.8 eV for each Å by which the sheet's bonds lengthen in all, which can be most of a low barrier, and rev-vdW-DF2 a third of that. ", "definitions": "A minimum counts if the guest has pulled none of the sheet's atoms from its place and lies within 3.1 Å of the defect's axis, or else only where no other was found. A landing is the lowest such one that an atom dropped from that side relaxed into, which can lie within the sheet, or any lower one on the paths at over 0.5 Å from the middle on that side, if the way from there has the same top. A barrier is the path's top over that landing, so it leaves out the energy to get away again afterwards. The binding energy is the free atom's and the empty sheet's, less that of the deepest minimum that counts, which needn't lie on the path. A height is over the sheet's middle plane, as that lies about the atom. ", "empty_sheet": {"cell": "C70", "lattice_constant_A": 2.456, "faces_are_alike": true, "widest_straight_channel_radius_to_the_nuclei_A": 1.59, "buckling_A": 0.0, "cell_moment_muB": 0, "about": "It was relaxed from the lowest form that an earlier search, in our DFT code, had found from starts near the plain cut. One whose atoms have hopped to other sites could be lower."}, "free_atom_moment_muB": {"r²SCAN+rVV10": 2.0, "HSE06+D3(BJ)": 2.0, "rev-vdW-DF2": 2.0, "RPBE+D3(0)": 2.0}, "outcome": "In r²SCAN+rVV10 the top lies 3.3 eV over the free atom, so a landed atom leaves the sheet more easily than it passes, unless leaving has as high a barrier, which wasn't calculated.", "energies": {"barrier_from_above_eV": {"r²SCAN+rVV10": 4.65, "HSE06+D3(BJ)": 4.56, "rev-vdW-DF2": 4.8, "RPBE+D3(0)": 4.9}, "binding_energy_eV": {"r²SCAN+rVV10": 1.37, "HSE06+D3(BJ)": 1.33, "rev-vdW-DF2": 1.56, "RPBE+D3(0)": 1.25}, "top_over_the_free_atom_eV": {"r²SCAN+rVV10": 3.28, "HSE06+D3(BJ)": 3.23, "rev-vdW-DF2": 3.23, "RPBE+D3(0)": 3.65}, "deepest_minimum_over_an_adatom_on_the_perfect_sheet_eV": {"r²SCAN+rVV10": -1.16, "HSE06+D3(BJ)": -1.11, "rev-vdW-DF2": -1.32, "RPBE+D3(0)": -1.03}, "top_over_an_adatom_on_the_perfect_sheet_eV": {"r²SCAN+rVV10": 3.49, "HSE06+D3(BJ)": 3.45, "rev-vdW-DF2": 3.48, "RPBE+D3(0)": 3.87}}, "agreement": {"barrier_from_above": "The 4 functionals span 0.34 eV (7% of r²SCAN+rVV10's value), and agree on the sign.", "binding_energy": "The 4 functionals span 0.31 eV (23% of r²SCAN+rVV10's value), and agree on the sign.", "top_over_the_free_atom": "The 4 functionals span 0.42 eV (13% of r²SCAN+rVV10's value), and agree on the sign."}, "the_guest's_vibrations_per_cm": {"about": "Harmonic, and negative where imaginary. The sheet is held still, so the top's lowest, which is taken as the one along the path, can be real. Those under about 100, or 200 for H, are within the noise.", "at_the_landing_from_above": [68, 72, 221], "at_the_top": [-78, 356, 418]}, "what_zero_point_energy_would_add_to_the_barrier_eV": 0.03, "rates": {"about": "Passages a second of an atom at the upper landing, by harmonic transition-state theory with no tunnelling: the prefactor times exp(−barrier/kT). The prefactor has only the guest's own vibrations and zero-point energy, with the sheet held still and soft or imaginary modes taken as at least 50 cm⁻¹, so it's rough, by a factor of ten or more. It leaves out getting away on the far side, and the atom's leaving, pairing or etching the sheet by easier ways.", "at_25_C": {"log10_of_the_prefactor_per_s": 11.2, "log10_of_the_rate_per_s": {"r²SCAN+rVV10": -67.4, "HSE06+D3(BJ)": -65.8, "rev-vdW-DF2": -69.9, "RPBE+D3(0)": -71.6}, "spread_in_decades": 5.7}, "at_400_C": {"log10_of_the_prefactor_per_s": 11.3, "log10_of_the_rate_per_s": {"r²SCAN+rVV10": -23.5, "HSE06+D3(BJ)": -22.8, "rev-vdW-DF2": -24.6, "RPBE+D3(0)": -25.4}, "spread_in_decades": 2.5}}, "landing_from_above": {"height_A": 2.16, "nearest_neighbours_A": {"C": [2.0]}, "moment_in_the_guest's_paw_sphere_muB": 0.0, "guest_bader_charge_e": -0.11, "largest_move_of_a_sheet_atom_A": 0.28, "cell_moment_muB": 0}, "top_of_the_path": {"height_A": -0.03, "nearest_neighbours_A": {"C": [1.87, 1.87, 1.91, 1.91]}, "moment_in_the_guest's_paw_sphere_muB": 0.0, "guest_bader_charge_e": 0.94, "largest_move_of_a_sheet_atom_A": 1.06, "sheet_bonds_opened": ["C–C from 1.52 to 2.76 Å", "C–C from 1.52 to 2.76 Å"], "cell_moment_muB": 0}, "path": {"about": "From above to below, in r²SCAN+rVV10 on the quicker settings and the coarser mesh. Energies count from the landing from above, and the images' include the smearing's entropy. Images are only roughly relaxed, on springs, and can lie a few per cent over a saddle. Of two humps in a hop that mirror each other only one was climbed.", "steps": [{"minimum_eV": 0.0, "height_A": 2.16, "nearest_neighbours_A": {"C": [2.0]}}, {"hop": "not climbed, as it looked far lower than the highest"}, {"minimum_eV": 0.06, "height_A": 2.07, "nearest_neighbours_A": {"C": [2.03, 2.14]}}, {"hop": "climbed", "top_eV": 4.24, "images_height_A": [2.07, 2.0, 1.72, 1.51, 1.23, 0.95], "images_eV": [0.06, 0.38, 1.53, 2.58, 4.24, 3.78], "images_cell_moment_muB": [0.0, 0.0, 1.0, 2.0, 2.0, 0.0]}, {"minimum_eV": 3.78, "height_A": 0.95, "nearest_neighbours_A": {"C": [1.95, 1.95, 2.01, 2.01]}}, {"hop": "climbed", "top_eV": 4.63, "images_height_A": [0.95, 0.42, -0.03, -0.6, -0.78, -0.88, -0.95], "images_eV": [3.78, 4.36, 4.63, 4.36, 4.09, 3.87, 3.78], "images_cell_moment_muB": [0.0, 0.0, 0.0, 0.0, 0.0, 0.0, 0.0]}, {"minimum_eV": 3.78, "height_A": -0.95, "nearest_neighbours_A": {"C": [1.95, 1.95, 2.01, 2.01]}}, {"hop": "a copy of another by symmetry", "top_eV": 4.24, "images_height_A": [-0.95, -1.23, -1.51, -1.72, -2.0, -2.07], "images_eV": [3.78, 4.24, 2.58, 1.53, 0.38, 0.06], "images_cell_moment_muB": [0.0, 2.0, 2.0, 1.0, 0.0, 0.0]}, {"minimum_eV": 0.06, "height_A": -2.07, "nearest_neighbours_A": {"C": [2.03, 2.14]}}, {"hop": "not climbed, as it looked far lower than the highest"}, {"minimum_eV": 0.0, "height_A": -2.16, "nearest_neighbours_A": {"C": [2.0]}}], "crosses_this_far_from_the_axis_A": 1.6}, "structures": {"about": "Cartesian positions in Å, from r²SCAN+rVV10, of the guest and then of 24 of the sheet's atoms about its way.", "cell": [[14.737, 0.0, 0.0], [-7.368, 12.762, 0.0], [0.0, 0.0, 14.0]], "empty": ["C -1.27 3.60 0.00", "C -0.17 2.70 0.00", "C 2.36 -2.65 0.00", "C 2.42 -1.20 0.00", "C 2.42 1.20 0.00", "C 3.75 0.70 0.00", "C 1.12 3.37 0.00", "C 2.36 2.65 0.00", "C 3.75 -0.70 0.00", "C -4.78 -1.42 0.00", "C -4.78 1.42 0.00", "C -3.48 0.72 0.00", "C -2.48 -2.90 0.00", "C -1.27 -3.60 0.00", "C -3.48 -0.72 0.00", "C -2.25 -1.50 0.00", "C -2.25 1.50 0.00", "C -2.48 2.90 0.00", "C -0.17 -2.70 0.00", "C 1.12 -3.37 0.00", "C 0.00 0.00 0.00", "C 1.49 0.00 0.00", "C -0.74 1.29 0.00", "C -0.74 -1.29 0.00"], "landing_from_above": ["Se -0.69 -1.17 2.28", "C -1.28 3.60 -0.02", "C -0.17 2.71 -0.02", "C 2.36 -2.65 0.01", "C 2.43 -1.21 0.01", "C 2.43 1.21 -0.02", "C 3.76 0.70 -0.01", "C 1.12 3.37 -0.02", "C 2.36 2.66 -0.02", "C 3.75 -0.70 0.00", "C -4.79 -1.42 0.01", "C -4.78 1.42 0.00", "C -3.48 0.72 0.01", "C -2.48 -2.91 0.00", "C -1.27 -3.60 0.00", "C -3.49 -0.72 0.03", "C -2.29 -1.51 0.07", "C -2.26 1.50 0.00", "C -2.48 2.90 -0.01", "C -0.16 -2.74 0.06", "C 1.12 -3.38 0.03", "C 0.03 0.06 0.03", "C 1.50 0.02 0.00", "C -0.73 1.31 -0.01", "C -0.74 -1.28 0.28"], "top_of_the_path": ["Se -1.57 0.00 0.24", "C -1.29 3.39 0.14", "C -0.05 2.61 -0.09", "C 2.46 -2.67 -0.52", "C 2.68 -1.24 -0.79", "C 2.67 1.24 -0.79", "C 3.96 0.72 -0.85", "C 1.21 3.36 -0.27", "C 2.46 2.67 -0.52", "C 3.96 -0.72 -0.85", "C -5.11 -1.47 0.78", "C -5.11 1.47 0.78", "C -3.94 0.73 0.95", "C -2.56 -2.76 0.44", "C -1.29 -3.39 0.13", "C -3.94 -0.73 0.95", "C -2.75 -1.37 0.72", "C -2.75 1.37 0.72", "C -2.56 2.76 0.44", "C -0.05 -2.61 -0.09", "C 1.21 -3.36 -0.28", "C 0.64 0.00 -0.35", "C 1.90 0.00 -0.75", "C -0.12 1.19 -0.10", "C -0.12 -1.19 -0.10"]}, "run_times": ["r²SCAN+rVV10 relaxations of the perfect sheet's unit in VASP, at eight lattice constants (2 atoms): 292 s on 8 vCPUs (AMD EPYC).", "r²SCAN+rVV10 relaxation in VASP, with any trials of other spin states, 8 runs (70 to 71 atoms): 1,728 to 8,890 s each on 16 vCPUs (AMD EPYC, Intel Xeon).", "a search for resting places and paths, by the learned potential PET-MAD-S 1.6 (71 atoms): 777 s on 8 vCPUs (AMD EPYC).", "r²SCAN+rVV10 relaxation of one image across its path, in VASP, 9 runs (71 atoms): 1,037 to 7,731 s each on 16 vCPUs (AMD EPYC, Intel Xeon).", "r²SCAN+rVV10 search for a saddle in VASP, with the guest's vibrations and any trials of other spin states there, 2 runs (71 atoms): 5,062 to 8,198 s each on 16 vCPUs (AMD EPYC).", "single points in VASP, with any trials of other spin states, by r²SCAN+rVV10, rev-vdW-DF2, RPBE+D3(0), 3 runs (70 to 71 atoms): 5,606 to 6,313 s each on 16 vCPUs (AMD EPYC).", "single points in VASP, with any trials of other spin states, by r²SCAN+rVV10, HSE06+D3(BJ), 3 runs (70 to 71 atoms): 2,279 to 7,277 s each on 32 vCPUs (AMD EPYC, Intel Xeon).", "single points in VASP, with no result as it stopped with an error, 2 runs: 10,957 to 11,375 s each on 16 vCPUs (Intel Xeon).", "single points in VASP, with no result as it stopped with an error, 2 runs: 2,582 to 2,766 s each on 32 vCPUs (Intel Xeon).", "the guest's vibrations by finite differences, in r²SCAN+rVV10, in VASP (71 atoms): 787 s on 16 vCPUs (AMD EPYC).", "single points in VASP, with any trials of other spin states, by r²SCAN+rVV10, rev-vdW-DF2, RPBE+D3(0) (1 atoms): 511 s on 8 vCPUs (AMD EPYC).", "single points in VASP, with any trials of other spin states, by r²SCAN+rVV10, HSE06+D3(BJ) (1 atoms): 389 s on 8 vCPUs (AMD EPYC).", "single points in VASP, with any trials of other spin states, by r²SCAN+rVV10 (1 atoms): 141 s on 8 vCPUs (AMD EPYC)."]}